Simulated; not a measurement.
{"formula": "C10H6N2O4", "space_group": "P-1", "property": "band gap", "method": {"name": "HSE06, without phonons or spin–orbit coupling, but for the values that name the coupling", "program": "dft", "known_error": ""}, "notes": ["HSE06's band edges were sought on its k-mesh, at points where the ground state's bands lie at or near their edges, and where its own levels pointed to a narrower gap. So a place that symmetry doesn't fix is usually taken from those bands, and is only rough.", "Coordinates of k are in the reciprocal axes of the conventional cell."], "caution": "The crystal's structure or ground state is in some doubt; see the notes after the results.", "structure": {"cell": {"a": 7.494, "b": 7.036, "c": 9.085, "alpha": 111.64, "beta": 104.01, "gamma": 91.12}, "sites": [["C", "2i", 0.0243, 0.192, 0.2433], ["C", "2i", 0.0602, 0.3358, 0.177], ["C", "2i", 0.0997, 0.2274, 0.4065], ["C", "2i", 0.1722, 0.5161, 0.2766], ["C", "2i", 0.2165, 0.4107, 0.5133], ["C", "2i", 0.2526, 0.5579, 0.4452], ["C", "2i", 0.3006, 0.468, 0.6851], ["C", "2i", 0.3696, 0.7424, 0.5438], ["C", "2i", 0.417, 0.6471, 0.7798], ["C", "2i", 0.4511, 0.7816, 0.7063], ["H", "2i", 0.0009, 0.6967, 0.952], ["H", "2i", 0.0692, 0.1127, 0.4519], ["H", "2i", 0.0653, 0.95, 0.8345], ["H", "2i", 0.2041, 0.6288, 0.2285], ["H", "2i", 0.3965, 0.8512, 0.4907], ["H", "2i", 0.4818, 0.6819, 0.908], ["O", "2i", 0.2071, 0.159, 0.6979], ["O", "2i", 0.293, 0.4278, 0.9242], ["O", "2i", 0.3349, 0.0112, 0.0551], ["O", "2i", 0.4021, 0.9061, 0.2556], ["N", "2i", 0.2648, 0.3424, 0.7747], ["N", "2i", 0.4203, 0.0322, 0.1943]], "relaxed_in": "r²SCAN+rVV10", "starting_structure": "a measured one from the Crystallography Open Database"}, "values": {"band_gap_eV": 2.84, "gap_type": "indirect", "valence_top_at": "Γ", "conduction_bottom_at": "near k = (0.12, −0.37, 0.08)", "least_direct_gap_eV": 2.87, "least_direct_gap_at": "near k = (0.01, −0.22, 0.07)", "band_gap_with_spin_orbit_eV": 2.84}, "ground_state": {"method": "r²SCAN+rVV10", "program": "dft", "energy_above_hull_meV_per_atom": 511, "band_gap_eV": 2.16, "magnetic_order": "none"}, "notes_on_the_results": {"notes": ["Spin–orbit coupling doesn't change the gap in r²SCAN on this structure, and so is taken not to change HSE06's.", "The remaining notes are on the crystal's structure and ground state.", "The crystal's relaxation moved far from the starting structure.", "Its volume ends 10% smaller and its cell's b ends 9% shorter than in the measured structure from which it began. The calculation leaves out thermal and zero-point expansion."]}, "run_times": {"this_property": ["HSE06 single point with band energies (44 atoms, 36 k-points, bands at 9 k-points): 26 s on 32 vCPUs (AMD EPYC).", "r²SCAN single point, 2 runs (44 atoms): 10 s (96 k-points) and 11 s (36 k-points) on 16 vCPUs (AMD EPYC).", "r²SCAN single point with band energies, 2 runs (44 atoms, 36 k-points): 12 s (bands at 52 k-points) and 17 s (bands at 69 k-points) on 16 vCPUs (AMD EPYC).", "r²SCAN+SOC single point with band energies (44 atoms, 36 k-points, with a search for the band edges over many further k-points): 21 s on 16 vCPUs (AMD EPYC).", "Together these used 33 vCPU-minutes.", "Of these, the runs added for a study of the band edges with spin–orbit coupling (methods run: r²SCAN, r²SCAN+SOC) used 19 vCPU-minutes.", "A calculation may also rest on runs that weren't added for it."]}}